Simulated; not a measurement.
{"formula": "La4Ir6O19", "space_group": "I23", "property": "Mössbauer parameters", "of": {"nucleus": "193Ir"}, "method": {"name": "r²SCAN", "program": "dft", "known_error": "These runs use the DFT code's usual PAW data, as the ground state did."}, "notes": ["The hyperfine field rests on the calculated magnetic order, leaves out its orbital and dipolar parts, which can be as large, and isn't given as a value. It has hardly been tested at this nucleus, and may be several times off.", "Spin–orbit coupling is left out, which can move the gradients at and beside Ir. In our tests it moved some heavy elements' by next to nothing, and Bi's in Bi₂Se₃ by over half.", "The gradients are those of the magnetic state, whose order, uneven filling of the orbitals or slight distortion can give a site a gradient or an asymmetry that the structure's symmetry forbids.", "The gradient at Ir depends on how its open d shell is filled, which spin–orbit coupling, left out here, can change. In our tests on four salts of Fe with nearly degenerate d orbitals, the splittings were mostly 1.6 to 3 times too large.", "A range runs over a site's atoms, which the magnetic state makes differ.", "The remaining notes are on the crystal's structure and ground state.", "The magnetic orders were compared without spin–orbit coupling, which is strong on Ir, and can change which is lowest.", "r²SCAN can choose the wrong magnetic order, or give one to a crystal that really has none."], "caution": "The crystal's structure or ground state is in some doubt; see the notes after the results.", "structure": {"cell": {"a": 9.064}, "sites": [["La", "8c", 0.158, 0.158, 0.158], ["Ir", "12e", 0.1483, 0.5, 0], ["O", "2a", 0, 0, 0], ["O", "12d", 0.3313, 0, 0], ["O", "24f", 0.0214, 0.2849, 0.6651]], "relaxed_in": "r²SCAN", "starting_structure": "a calculated one from the Alexandria database"}, "values": {"sites": {"Ir": {"isomer_shift_mm_per_s": {"from": -0.63, "to": -0.5}, "quadrupole_splitting_mm_per_s": {"from": 3.52, "to": 4.2}, "Vzz_1e21_V_per_m2": {"from": 22.2, "to": 27.0}, "asymmetry": {"from": 0.22, "to": 0.43}, "contact_hyperfine_field_T": null}}}, "ground_state": {"method": "r²SCAN", "program": "dft", "energy_above_hull_meV_per_atom": 19, "magnetic_order": "ferrimagnetic"}, "notes_on_the_results": {"notes": ["The parameters are for atoms at rest. Velocities are for the γ ray of 73 keV. The splitting has the sign of eQVzz, for the ground level's tabulated quadrupole moment Q of +751 mb (Stone, IAEA, INDC(NDS)-0833, 2021).", "At Ir the calculation gives a contact hyperfine field of −45.4 to +39.5 T, counted as positive along the crystal's net spin moment.", "By Löwdin's projections in the DFT code, Ir's d orbitals hold 6.92 electrons, and dxy + dx²−y² − (dxz + dyz)/2 − dz² is +0.43, with z along the axis of Vzz. These counts move charge from anions to cations, so they compare only between sites with like neighbours, and to about 0.03 electron. A positive imbalance makes Vzz more positive, but uneven p orbitals, which aren't counted, often outweigh it.", "The isomer shift is against Ir metal, from the density at the nucleus by a straight line that is fitted to the measured shifts of 7 sites. So few sites make the known error itself unsure, and five of them are complex ions, which we calculated in salts of our own choice.", "The remaining notes are on the crystal's structure and ground state.", "Against the structure on which the magnetic orders were first compared, the lowest one's relaxation shifts atoms by up to 0.08 Å.", "Without a U, the gap in r²SCAN of a compound with moments on an open d shell can be several times too narrow.", "We don't give the band gap with spin–orbit coupling, which is in doubt."]}, "run_times": {"this_property": ["r²SCAN single point with electric field gradients (29 atoms, 256 k-points, spin-polarised): 2.0 min on 16 vCPUs (Intel Xeon).", "r²SCAN single point (29 atoms, 256 k-points, spin-polarised): 2.7 min on 16 vCPUs (AMD EPYC).", "Together these used 76 vCPU-minutes."]}}